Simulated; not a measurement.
{"formula": "Mo2P4O15", "space_group": "P2_1", "property": "band gap and magnetic moments under pressure", "method": {"name": "r²SCAN+U (U = 2.7 eV on Mo), from cells of slightly less and more volume with the shape and atoms relaxed, at 0 K", "program": "dft", "known_error": "In our tests of r²SCAN on nine mostly stiff crystals without moments, the gap's dE/d ln V was on average 1.0 eV from the measured one and its dE/dP 7 meV per GPa, though a soft crystal's error per GPa can be many times that, and those tests say nothing of a magnet's slopes."}, "notes": ["The remaining notes are on the crystal's structure and ground state.", "The gap in r²SCAN+U may be too narrow, but a U on Mo or W can also open a gap in a crystal that is really a metal.", "r²SCAN+U can choose the wrong magnetic order, or give one to a crystal that really has none.", "A U can give moments to a compound with one d electron that really has none, as it does the metal SrVO₃, and VO₂, whose ions really pair."], "caution": "Some of these results are doubtful; see the notes after them.", "values": {"gap_slope_with_pressure_meV_per_GPa": -16.4, "gap_slope_with_log_volume_eV": 0.63, "least_direct_gap_slope_with_log_volume_eV": 0.66, "log_moment_slope_with_log_volume": 0.05, "hydrostatic_bulk_modulus_GPa": 38.4}, "structure": {"cell": {"a": 8.351, "b": 6.64, "c": 10.843, "beta": 105.84}, "sites": [["Mo", "2a", 0.1912, 0, 0.4075], ["Mo", "2a", 0.2109, 0.9945, 0.9042], ["P", "2a", 0.1742, 0.3087, 0.142], ["P", "2a", 0.1898, 0.6976, 0.6574], ["P", "2a", 0.4152, 0.3752, 0.6109], ["P", "2a", 0.4178, 0.6298, 0.1442], ["O", "2a", 0.016, 0.4222, 0.0753], ["O", "2a", 0.0371, 0.5816, 0.5834], ["O", "2a", 0.1541, 0.7851, 0.3274], ["O", "2a", 0.1608, 0.1625, 0.7872], ["O", "2a", 0.1612, 0.1867, 0.2555], ["O", "2a", 0.1897, 0.748, 0.793], ["O", "2a", 0.2272, 0.8785, 0.5854], ["O", "2a", 0.2445, 0.1915, 0.0496], ["O", "2a", 0.2801, 0.2749, 0.5118], ["O", "2a", 0.3085, 0.7811, 0.0612], ["O", "2a", 0.3125, 0.4746, 0.2003], ["O", "2a", 0.3446, 0.5486, 0.6797], ["O", "2a", 0.4454, 0.9632, 0.4337], ["O", "2a", 0.4632, 0.0181, 0.9126], ["O", "2a", 0.4805, 0.2234, 0.7242]], "relaxed_in": "r²SCAN+U (U = 2.7 eV on Mo)", "starting_structure": "a calculated one from the Materials Project"}, "ground_state": {"method": "r²SCAN+U", "program": "dft", "energy_above_hull_meV_per_atom": 0, "band_gap_eV": 2.88, "magnetic_order": "antiferromagnetic"}, "notes_on_the_results": {"notes": ["With 2% less and more volume (steps of 0.02 in ln V), and the shape and atoms relaxed, in the same magnetic order, the pressure changes by +0.80 and −0.74 GPa, which is a bulk modulus of 38.4 GPa. Each 1% of volume changes a by 0.16%, b by 0.42% and c by 0.39%, and the angles too.", "The r²SCAN+U gap changes by −10 meV when squeezed and by +16 meV when stretched, so dE/d ln V is 0.63 eV and dE/dP is −16.4 meV per GPa. The two sides differ, so that slope is rough.", "The least direct gap changes by −12 meV when squeezed and by +14 meV when stretched, so its dE/d ln V is 0.66 eV and its dE/dP is −17.3 meV per GPa.", "The integral of the spin density's size, which is 0.12 μB per atom, changes by −0.10% when squeezed and by +0.10% when stretched, so d ln m/d ln V is 0.05.", "A slope of under 1 eV in the volume is within the method's error, so even its sign is unsure.", "The remaining notes are on the crystal's structure and ground state.", "The crystal's relaxation began in space group Pc with 42 atoms in the primitive cell, and didn't keep that symmetry.", "The pattern of the opposed spins is in doubt, since the order that was lowest in rougher runs seems to lack a change of structure by which the ground state gained."]}, "run_times": {"this_property": ["r²SCAN+U relaxation in a fixed cell, 11 runs (42 atoms, 72 k-points, spin-polarised): from 4.0 min (4 steps) to 7.8 min (8 steps) on 16 vCPUs (AMD EPYC), summing to 69 min.", "r²SCAN+U single point with band energies, 3 runs (42 atoms, 72 k-points, spin-polarised): from 1.9 min to 2.3 min (both of those: bands at 50 k-points) on 16 vCPUs (AMD EPYC), summing to 6.3 min.", "Together these used 20 vCPU-hours."]}}